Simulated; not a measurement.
{"formula": "NiPtGeO6", "space_group": "P-31c", "property": "magnetic moments under pressure", "method": {"name": "r²SCAN+U (U = 2.4 eV on Ni), from cells of slightly less and more volume with the shape and atoms relaxed, at 0 K", "program": "dft", "known_error": "In our tests of r²SCAN on three strongly magnetic metals, the net moment's fall with pressure was within 12% of the measured one in two of them, but three times too small in YFe₂, and in 29 crystals whose d ln m/d ln V was 1 or more, another meta-GGA found no magnetic order in half, and typically differed by a factor of two in the rest."}, "notes": ["The values leave out spin–orbit coupling.", "The remaining notes are on the crystal's structure and ground state.", "The magnetic orders were compared without spin–orbit coupling, which is strong on Pt, and can change which is lowest.", "r²SCAN+U can choose the wrong magnetic order, or give one to a crystal that really has none."], "caution": "The crystal's structure or ground state is in some doubt; see the notes after the results.", "structure": {"cell": {"a": 5.021, "c": 8.45}, "sites": [["Ni", "2b", 0, 0, 0], ["Pt", "2c", "1/3", "2/3", 0.25], ["Ge", "2d", "2/3", "1/3", 0.25], ["O", "12i", 0.0121, 0.353, 0.6309]], "relaxed_in": "r²SCAN+U (U = 2.4 eV on Ni)", "starting_structure": "a calculated one from the Alexandria database"}, "values": {"log_moment_slope_with_log_volume": 0.0, "hydrostatic_bulk_modulus_GPa": 152}, "ground_state": {"method": "r²SCAN+U", "program": "dft", "energy_above_hull_meV_per_atom": 113, "magnetic_order": "ferromagnetic"}, "notes_on_the_results": {"notes": ["With 2% less and more volume (steps of 0.02 in ln V), and the shape and atoms relaxed, in the same magnetic order, the pressure changes by +3.22 and −2.86 GPa, which is a bulk modulus of 152 GPa. Each 1% of volume changes a by 0.16% and c by 0.68%.", "The integral of the spin density's size, which is 0.46 μB per atom, changes by 0.00% when squeezed and by 0.00% when stretched, so d ln m/d ln V is 0.00. The net moment doesn't change.", "The remaining notes are on the crystal's structure and ground state.", "The Ni ions lie on a symmetry axis and, by a rough count from the net moment, may have their d level partly filled. Uniform strains that split it led to no clearly lower state, but no run started from a Jahn–Teller distortion that alternates from ion to ion. So r²SCAN+U could have missed a gap that needs such a distortion, or an order of the orbitals or charges.", "The crystal comes out as a metal with its U, which suits insulators: a U favours moments, and an order of charges or orbitals that would open a gap can be missed."]}, "run_times": {"this_property": ["r²SCAN+U relaxation in a fixed cell, 5 runs (18 atoms, 600 k-points, spin-polarised): from 27 s (1 step) to 50 s (4 steps) on 16 vCPUs (AMD EPYC), summing to 3.1 min."]}}